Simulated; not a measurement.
{"step": "AlH(CH2CHCH2)* → AlH* + CH2CHCH2*", "face": "NiAl(100)", "about": "Part of a network of reactions for the thermal atomic layer deposition of NiAl on itself. The slab was cut from the crystal at rev-vdW-DF2's lattice (a = 2.881 Å), and is 8.6 Å thick, with its lowest 57% of atoms held and Al outermost. In rev-vdW-DF2 its surface energy is 26% above that of the lowest face that was tried, (110), at chemical potentials midway between those of the film's equilibria with its two neighbouring solids. In rev-vdW-DF2's tests of this slab with Cl, CO and an adatom, a finer k-mesh than the energies' moved an energy of adsorption by up to 0.02 eV (1.4%), a wider cell (where the site was the same) by 0.007 eV (0.4%), and more held layers by 0.03 eV (1.9%), where the percentages are of those energies' mean size.", "method": "Plane-wave PAW DFT in our DFT code. rev-vdW-DF2 made the structures and vibrations, from starts that learned potentials proposed, and r²SCAN+rVV10, optB88-vdW and RPBE are single points on those structures. optB88-vdW is close kin to rev-vdW-DF2, so their agreement shows little, and RPBE has no dispersion, so it binds large fragments too weakly. A star marks what is adsorbed. Each fragment is alone in its cell on a clean face, where a film that grows is crowded and rough. Energies are electronic, with no zero-point energy unless they say so. The slab is Al48Ni36, with its lowest 48 atoms held, in a cell of 1.00 nm² by 25 Å, with a dipole correction. Its k-mesh is 2×2 shifted for structures and 3×3 shifted for energies, which are extrapolated from a Gaussian smearing of 0.2 eV. Each energy had a search for lower electronic states. rev-vdW-DF2's also tested for a magnet, and the other methods have spin only where it found one. Wavenumbers are with the slab held still, so by the reduced mass the stretch of a bond to one of its atoms is too low, by up to about half where that atom is much the lighter. Reactants and products are each at their lowest found, and apart, from runs that aren't among those timed here. Atoms count as bonded within 1.22 times the sum of their covalent radii plus 0.1 Å, and hollows of different stacking aren't told apart.", "search": "The learned potential PET-MAD began 32 scans, and refined the lowest, which it also tried at 24 other places. Another learned potential climbed from 32 copies of the lowest tops. DFT tried 3 of the lowest paths, and a lower one may exist. Moves between sites and conformers are taken to be faster than the step. One calculator jumped between all these structures, which is the likely cause of any warning on its trajectory's energy.", "known_errors": ["Against 15 barriers of small molecules on Ru, Rh, Ir and NiAl, derived from measurements (three are those of functionals that match molecular beams, one of them RPBE), the mean absolute error was 0.41 eV (46% of the mean size) in rev-vdW-DF2, 0.50 (55%) in r²SCAN+rVV10, 0.35 (39%) in optB88-vdW and 0.16 (18%) in RPBE. On average rev-vdW-DF2 put the 7 from the gas 0.56 eV (77%) too low, the 5 splittings on the surface 0.29 eV (31%) too low and the 3 recombinations 0.28 eV (22%) too high. In rev-vdW-DF2, 29 differences between them of over 0.2 eV (0.87 on average) were 58% off, and 86% had the right sign. So rev-vdW-DF2 missed our pass mark (0.2 eV and 25%, with differences under 50% off and 85% right in sign). RPBE met it. Trends between faces are barely tested. No measured case had a halogen, a precursor or a large ligand, or was on Mo or a silicide.", "In all 26 whole reactions that were checked against tabulated enthalpies (of metal halides, carbonyls and RuO₄), all four methods put the way from the gaseous precursor to the film too far uphill, by a mean 1.6 to 1.9 eV a molecule (47% to 57% of the mean size). Their spread doesn't show this error, and how it's shared among the steps is unknown.", "A random 162 steps were searched again on PET-MAD alone, about three times as hard and from another seed. In rev-vdW-DF2 its top was over 0.1 eV lower (about 14% of a typical barrier) in 24, and that much higher in 11. Only 10 of the lower ones were converged saddles that lead to the products, and those were at most 0.5 eV lower.", "As a test of the program alone, VASP made r²SCAN+rVV10 single points on the same structures for 1099 steps of smaller fragments without spin. Its barriers differed from our DFT code's by a mean 0.004 eV (0.6% of their mean size), and by at most 0.03."], "outcome": "On the lowest proposed path DFT found no saddle, and its start relaxed straight to the products. The top is no stationary point: DFT relaxed it with its reacting coordinates held where PET-MAD's path was highest, and with springs on any other bond within the adsorbate that was about to part.", "top_above_the_reactants_eV": {"rev-vdW-DF2": 0.04, "r²SCAN+rVV10": 0.0, "optB88-vdW": 0.09, "RPBE": 0.12, "range": "0.12 eV, of values near zero (0.09 eV without RPBE)"}, "reaction_energy_eV": {"rev-vdW-DF2": -0.72, "r²SCAN+rVV10": -0.69, "optB88-vdW": -0.76, "RPBE": -0.94, "range": "0.25 eV, 32% of their mean size (0.07 eV without RPBE)", "signs": "agree"}, "rates": {"about": "By transition-state theory, at kT/h over the highest in free energy of the top and the two sides, with no tunnelling, diffusion or count of equivalent paths. Where two fragments meet, a constant is per site, and is to be multiplied by both coverages. The adsorbate's atoms vibrate harmonically on a rigid slab, with imaginary modes and those under 50 cm⁻¹ raised to that, which understates the entropy of what is loosely bound.", "°C": [200, 300, 400], "forward": {"rev-vdW-DF2_zero_point_change_to_the_top_eV": -0.04, "rev-vdW-DF2_prefactor_over_the_top_at_300_°C_per_s": "4.5e+12", "log10_rate_constant_per_s": {"rev-vdW-DF2": [12.6, 12.7, 12.7], "r²SCAN+rVV10": [13.0, 13.1, 13.0], "optB88-vdW": [12.1, 12.3, 12.3], "RPBE": [11.8, 11.9, 12.1], "range": [1.2, 1.2, 0.9], "range_without_RPBE": [0.9, 0.8, 0.7]}}, "backward": {"rev-vdW-DF2_zero_point_change_to_the_top_eV": -0.02, "rev-vdW-DF2_prefactor_over_the_top_at_300_°C_per_s": "2.4e+12", "log10_rate_constant_per_s": {"rev-vdW-DF2": [4.4, 5.8, 6.7], "r²SCAN+rVV10": [5.1, 6.4, 7.3], "optB88-vdW": [3.5, 5.0, 6.1], "RPBE": [1.2, 3.1, 4.5], "range": [3.9, 3.3, 2.8], "range_without_RPBE": [1.6, 1.4, 1.2]}}}, "in_rev-vdW-DF2": {"apart": {"AlH(CH2CHCH2)*": "Al to 3 Al; C to 1 Al (×2); H to 1 Al", "AlH*": "Al to 4 Al", "CH2CHCH2*": "C to 1 Al (×3)"}, "along_the_path": {"top": {"eV_against_the_top_on_the_structures_mesh": 0.0, "parting_Al1–C5_Å": 2.68, "bonded": "Al to 4 Al; C to 1 Al (×3); H to 1 Al"}, "after": {"eV_against_the_top_on_the_structures_mesh": -0.09, "parting_Al1–C5_Å": 3.31, "bonded": "Al to 4 Al; C to 1 Al (×3); H to 1 Al"}}, "at_the_top": {"bonds_to_the_slab_Å": {"Al1–Al(s)": [2.61, 2.66, 2.71, 2.76], "C2–Al(s)": [2.05], "C5–Al(s)": [2.08], "C7–Al(s)": [2.04], "H10–Al(s)": [1.75]}, "own_bonds_Å": {"C2–C5": 1.55, "C5–C7": 1.55, "Al1–H10": 1.79}, "bader_charge_e": -2.29, "bader_charges_e": {"Al1": 0.58, "C2": -0.63, "C5": -0.64, "C7": -0.63}, "work_function_eV": {"clean": 4.22, "with_it": 4.14}, "largest_move_of_a_slab_atom_Å": 0.16, "wavenumbers_cm-1": "88 142 164 179 207 235 369 387 449 480 579 594 611 788 952 954 1010 1061 1076 1119 1145 1173 1181 1355 1371 2673 2886 2888 2934 2934", "structure_Å": "Al1 0.00 0.00 1.65; C2 -0.48 -3.64 1.98; H3 -0.21 -4.43 2.70; H4 -1.40 -3.16 2.36; C5 0.65 -2.58 1.91; H6 0.52 -1.90 2.79; C7 2.10 -3.14 1.98; H8 2.77 -2.35 2.36; H9 2.15 -3.97 2.70; H10 1.78 0.17 1.68; Al(s) -1.96 -0.48 -0.01; Al(s) -0.30 2.10 0.04; Al(s) 2.18 0.35 -0.02; Al(s) 0.50 -2.02 -0.09; Al(s) -1.00 -4.36 0.13; Al(s) 2.83 -3.59 0.12"}}, "run_times": ["a search for a fragment's poses with the learned potential PET-MAD (94 atoms): 423 s on 16 vCPUs (Intel Xeon).", "a search for a step's saddles with the learned potential PET-MAD (94 atoms): 410 s on 16 vCPUs (Intel Xeon).", "rev-vdW-DF2 search for a saddle and its ends in our DFT code, with the learned potential PET-MAD choosing the steps (94 atoms): 908 s on 16 vCPUs (AMD EPYC).", "rev-vdW-DF2 relaxation of a slab in our DFT code (84 atoms): 53 s on 16 vCPUs (Intel Xeon).", "rev-vdW-DF2 single point on a slab in our DFT code, with a search for lower electronic states, 3 runs (84 to 94 atoms): 25 to 516 s each on 16 vCPUs (AMD EPYC, Intel Xeon).", "r²SCAN+rVV10 single point on a slab in our DFT code, with a search for lower electronic states, 2 runs (84 to 94 atoms): 113 to 214 s each on 16 vCPUs (AMD EPYC, Intel Xeon).", "optB88-vdW single point on a slab in our DFT code, with a search for lower electronic states, 2 runs (84 to 94 atoms): 37 to 133 s each on 16 vCPUs (AMD EPYC, Intel Xeon).", "RPBE single point on a slab in our DFT code, with a search for lower electronic states, 2 runs (84 to 94 atoms): 26 to 58 s each on 16 vCPUs (AMD EPYC, Intel Xeon).", "searches for saddles and their ends with a learned potential, and not DFT (94 atoms): 19 s on one shared H100.", "rev-vdW-DF2 force constants of an adsorbate by finite differences in our DFT code, 2 runs (94 atoms): 389 to 786 s each on 16 vCPUs (AMD EPYC, Intel Xeon)."]}